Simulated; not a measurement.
{"formula": "Ti2CrNi", "space_group": "P4/mmm", "property": "magnetic ground state among collinear orders", "method": {"name": "r²SCAN", "program": "dft", "known_error": "On metals of V to Ni other than oxides and halides in our tests, it told rightly whether a magnet has a net moment or is an antiferromagnet in 82 of 96, made strong magnets' net moments 14% too large on average, and gave moments to 13 of 22 that have no magnetic order. Its competing phases and elements may have used any of our builds. Put on one zero, their energies agreed within 0.13 meV per atom in nine of ten, but about one magnetic run in fifty ended in another state."}, "notes": ["The moments are spins alone, and a site's is that within a sphere whose radius is about 0.4 of its atom's shortest bond.", "Moments that are too large can reverse the polarisation's sign, as they do in iron.", "r²SCAN puts the magnetic metals Cr, Fe and Co too low in energy beside many of their compounds, so one that has been made can seem unstable, most of all where that element is among its competing phases.", "In our tests r²SCAN made most magnetic metals' net moments too large, a few by over half. A weak moment can be several times too large, and even a large one may not be real."], "caution": "Some of these results are doubtful; see the notes after them.", "values": {"magnetic_order": "ferromagnetic", "kind_of_order_is_decided_in_this_method": true, "net_moment_μB_per_formula_unit": 0.59, "magnetisation_T": 0.13, "site_moments_μB": {"Ti": -0.35, "Cr": 1.52, "Ni": -0.12}, "spin_polarisation_at_fermi_level_percent": -52, "list_of_orders": [{"order": "parallel spins", "energy_meV_per_magnetic_atom": 0}, {"order": "spins opposed in none of the Cr–Cr pairs at 3.02 Å, none at 4.27 Å and all at 6.01 Å", "energy_meV_per_magnetic_atom": 12.1}, {"order": "spins opposed in 1/4 of the Cr–Cr pairs at 3.02 Å, half at 4.27 Å and none at 6.01 Å", "energy_meV_per_magnetic_atom": 80}, {"order": "spins opposed in half of the Cr–Cr pairs at 3.02 Å, all at 4.27 Å and none at 6.01 Å (1.0 μB on Cr)", "energy_meV_per_magnetic_atom": 91}]}, "structure": {"cell": {"a": 3.024, "c": 6}, "sites": [["Ti", "2g", 0, 0, 0.2491], ["Cr", "1c", 0.5, 0.5, 0], ["Ni", "1d", 0.5, 0.5, 0.5]], "relaxed_in": "r²SCAN", "starting_structure": "a calculated one from the Alexandria database"}, "ground_state": {"method": "r²SCAN", "program": "dft", "energy_above_hull_meV_per_atom": 36}, "notes_on_the_results": {"notes": ["By their coarse meshes of k-points, the list's energies can be several meV off.", "The polarisation is averaged over about 0.1 eV, and is negative since it favours the minority spin.", "The opposed moments on Ti are too small to count in the order's name, and over 0.5 μB they would make it ferrimagnetic.", "This is the lowest state found from 14 collinear starts. The list's distances and energies, per Cr, are from rougher runs with fewer k-points, on the structure relaxed from parallel spins. With the two compared states relaxed and with the full k-points, the best other state lies 13.0 meV per Cr higher. The list leaves out further states, from +95 up."]}}